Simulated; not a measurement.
{"formula": "TlTh2Se6", "space_group": "Immm", "property": "relaxed structure and formation energy", "method": {"name": "r²SCAN+rVV10", "program": "our DFT code"}, "notes": ["A learned potential took the relaxation's first steps, and DFT finished it. No distortion of lower symmetry was looked for, except any that an order of spins or orbitals brings, so the crystal may be unstable against one.", "The values with spin–orbit coupling rest on a further run, with no atom moved. All the others leave it out. In our tests on ThN and ThTe, the coupling raised the formation energy by 0.01 eV per atom in our DFT code, but by 0.06 and 0.03 in VASP.", "The hull is built from a list of measured and predicted phases of these elements, in the same method. Most of those were relaxed by a learned potential and then loosely by DFT, which in a few left the potential's cell as it was.", "In our tests the cohesive energies of Th to Cm missed by up to 1 eV per atom.", "Without spin–orbit coupling, which lowers free atoms of Tl, Pb, Bi and Po, the cohesive energy is too high.", "The states at the Fermi level are averaged over about 0.1 eV.", "A label such as Se1 counts that element's sites, in the structure's order.", "The formation energy is relative to hcp Tl, fcc Th and trigonal Se.", "Our list of phases has no other structure of this formula, so none was compared.", "Thorium has no stable isotope, so this crystal is radioactive."], "values": {"formation_energy_eV_per_atom": -1.479, "energy_above_hull_meV_per_atom": 3, "cohesive_energy_eV_per_atom": 4.95, "band_gap_eV": 0.0, "states_at_fermi_level_per_eV_per_atom": 0.08, "unenhanced_sommerfeld_coefficient_mJ_per_K2_per_mol_of_atoms": 0.19, "density_g_per_cm3": 7.4, "volume_Å3_per_atom": 28.47, "magnetic_order": "none", "formation_energy_with_spin_orbit_eV_per_atom": -1.461, "band_gap_with_spin_orbit_eV": 0.0, "states_at_fermi_level_with_spin_orbit_per_eV_per_atom": 0.08, "dimensions_of_bonding": 3, "is_polar": false, "nearest_neighbours_Å": {"Se–Se": 2.73, "Th–Se": 2.97, "Tl–Se": 3.37}, "neighbours": {"Tl": "8 Se at 3.37 Å", "Th": "8 Se (2 at 2.97, 2 at 2.99 and 4 at 3.00 Å)", "Se1": "4 Th (2 at 2.97 and 2 at 2.99 Å)", "Se2": "2 Se at 2.73 and 2.82 Å, 2 Th at 3.00 Å and 2 Tl at 3.37 Å"}, "lowest_mixture_of_other_formulas": [{"formula": "Th2Se5", "space_group": "Pbcn", "share_of_atoms": 0.778, "formation_energy_eV_per_atom": -1.8, "structure_is_from": "the Materials Project"}, {"formula": "TlSe", "space_group": "I4/mcm", "share_of_atoms": 0.222, "formation_energy_eV_per_atom": -0.371, "structure_is_from": "the Materials Project"}], "energy_above_that_mixture_meV_per_atom": 3}, "structure": {"cell": {"a": 4.216, "b": 5.553, "c": 21.887}, "sites": [["Tl", "2a", 0, 0, 0], ["Th", "4j", 0.5, 0, 0.3235], ["Se", "4i", 0, 0, 0.2277], ["Se", "8l", 0, 0.2461, 0.3986]], "relaxed_in": "r²SCAN+rVV10", "before_relaxation": {"source": "a guess, made by putting other elements into another crystal's structure, and relaxing or resizing it with learned potentials", "space_group": "Immm", "cell": {"a": 4.202, "b": 5.656, "c": 22.434}, "sites": [["Tl", "2a", 0, 0, 0], ["Th", "4j", 0.5, 0, 0.3231], ["Se", "4i", 0, 0, 0.228], ["Se", "8l", 0, 0.245, 0.3971]]}}, "notes_on_the_results": {"notes": ["Through its 8 Se, Tl shares faces with 2 Tl, edges with 4 Th, and corners with 8 Th. Through its 8 Se, Th shares faces with 2 Th, edges with 2 Tl and 4 Th, and corners with 4 Tl and 2 Th.", "The relaxed crystal is itself among the listed phases, one built by analogy with a form of TlU₂Se₆.", "No moments survive from a start with parallel spins."], "on_the_method": {"known_error": "On compounds with a large volume per atom in our tests, it missed measured formation enthalpies by 0.06 eV per atom and volumes by 1.7% on average. Its competing phases and elements may have used any of our builds. Put on one zero, their energies agreed within 0.13 meV per atom in nine of ten, but about one magnetic run in fifty ended in another state."}}, "run_times": {"relaxation_and_ground_state": ["The learned potential PET-MAD, first guess at the structure, which DFT may not use (9 atoms): 11 s on 4 vCPUs (Intel Xeon).", "Our DFT code, r²SCAN+rVV10 single point, 2 runs (9 atoms): 15 s (40 k-points, spin-polarised) and 22 s (200 k-points, light settings) on 4 vCPUs (Intel Xeon).", "Our DFT code, r²SCAN+rVV10 single point (9 atoms, 200 k-points, spin-polarised, light settings): 5 s on 16 vCPUs (AMD EPYC).", "Our DFT code, r²SCAN+rVV10 relaxation, 2 runs (9 atoms): 9 s (160 k-points, 7 steps) and 25 s (392 k-points, 5 steps) on 16 vCPUs.", "Our DFT code, r²SCAN+rVV10 single point with band energies (9 atoms, 240 k-points, bands at 176 k-points): 16 s on 16 vCPUs (Intel Xeon).", "Our DFT code, r²SCAN+rVV10 single point with density of states (9 atoms, 144 k-points, 1,152-point k-mesh for the density of states): 23 s on 16 vCPUs (Intel Xeon).", "Our DFT code, r²SCAN+rVV10+SOC single point with density of states (9 atoms, 144 k-points, 1,152-point k-mesh for the density of states): 44 s on 16 vCPUs (Intel Xeon).", "Together these used 36 vCPU-minutes."]}}